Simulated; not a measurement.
{"formula": "CsSbTeO6", "space_group": "Imma", "property": "effective masses", "method": {"name": "r²SCAN without spin–orbit coupling or phonons, as the bare bands' conductivity masses, averaged over each edge's carriers at 300 K", "program": "The DFT code and BoltzTraP2 26.3.1", "known_error": "In our tests against HSE06 with spin–orbit coupling, r²SCAN's mean masses were 8% off for the electrons of 12 semiconductors and 13% off for the holes of nine, which were mostly too light."}, "notes": ["A carrier's mass is the harmonic mean over directions.", "The distance to the next band is the least at one k-point, among the states within 0.1 eV of the edge.", "Coordinates of k are in the reciprocal axes of the conventional cell.", "The remaining notes are on the crystal's structure and ground state.", "The gap in r²SCAN is typically 20 to 30% too narrow, by our tests."], "caution": "The crystal's structure or ground state is in some doubt; see the notes after the results.", "structure": {"cell": {"a": 7.211, "b": 7.256, "c": 10.246}, "sites": [["Cs", "4e", 0, 0.25, 0.6241], ["Sb", "4c", 0.25, 0.25, 0.25], ["Te", "4a", 0, 0, 0], ["O", "4e", 0, 0.25, 0.3225], ["O", "4e", 0, 0.25, 0.9316], ["O", "16j", 0.192, 0.0509, 0.1229]], "relaxed_in": "r²SCAN", "starting_structure": "a calculated one from the Materials Project"}, "values": {"electron_mass_mₑ": 0.29, "electron_masses_by_direction_mₑ": {"along a": 0.28, "along c": 0.3, "along b": 0.3}, "electron_density_of_states_mass_mₑ": 0.29, "effective_density_of_conduction_states_at_300_K_per_cm3": 3.9e+18, "conduction_bottom_at": "Γ", "distance_to_the_next_conduction_band_eV": 4.28, "hole_mass_mₑ": 2.7, "hole_masses_by_direction_mₑ": {"along a": 1.6, "along c": 3.1, "along b": 6.3}, "hole_density_of_states_mass_mₑ": 5.4, "effective_density_of_valence_states_at_300_K_per_cm3": 3.1e+20, "valence_top_at": "near k = (0.63, 0.01, 0)", "distance_to_the_next_valence_band_eV": 0.0}, "ground_state": {"method": "r²SCAN", "program": "dft", "energy_above_hull_meV_per_atom": 0, "magnetic_order": "none"}, "notes_on_the_results": {"notes": ["The remaining notes are on the crystal's structure and ground state.", "Learned potentials relaxed some other structures of this formula and put them higher, and DFT didn't calculate them, so one may still be lower."]}, "run_times": {"this_property": ["r²SCAN single point with band energies, 2 runs (18 atoms, 48 k-points): 12 s (bands at 1 k-point) and 15 s (bands at 38 k-points) on 4 vCPUs (Intel Xeon).", "r²SCAN single point with band energies, 5 runs (18 atoms, 48 k-points): from 13 s (bands at 86 k-points) to 49 s (bands at 255 k-points) on 16 vCPUs (Intel Xeon), summing to 2.4 min.", "BoltzTraP2, band interpolation and Boltzmann transport (18 atoms, 5 bands, 585 irreducible k-points): 15 s on 4 vCPUs (AMD EPYC).", "Together these used 41 vCPU-minutes."]}}